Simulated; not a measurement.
{"formula": "CaAu2GaAl", "space_group": "P4/nmm", "property": "orbital make-up of the electronic states", "method": {"name": "r²SCAN, with Löwdin's projections of the states", "program": "our DFT code", "known_error": "In our tests on 61 crystals, our DFT code and VASP agreed within 0.05 eV on a centre and 1 point on a share nine times in ten, but another choice of orbitals often changes a share by 10 to 60% of itself, and typically moves a centre by 0.1 eV, or by 0.3 for an early metal's d and 0.7 for a metal's p."}, "notes": ["Our DFT code projects the states on free atoms' orbitals, made orthogonal by Löwdin's method, and our own script averages over energy, so counts and shares are approximate.", "A shell's centre is the mean energy of the middle 80% of its filled states, over all its element's atoms, and its marks are the means around their 10% and 90% points. Its count includes its share of the bonds, so a formally empty shell has one too.", "Energies are from the Fermi level, and states are counted down to −12 eV, or −17 for Ga 4s, Ga 4p and Al 3p. A shell may have gaps between its marks, so its centre is a mean and needn't be a level. Weight in a distant band can pull a mark far out, and the centre too.", "Densities of states are of both spins, and are converged to about 5%, except beside narrow peaks and in dips. Those at the Fermi level are averaged over about 0.1 eV, so beside a steep edge they take in its tail.", "The rest of the states lies in shells that aren't named, such as most elements' outer s, or in no orbital, as between the atoms. Most metals' empty p shells aren't projected on, so their neighbours' counts and shares take in part of that weight.", "The empty d shell of Ca is projected on for the shares, and not for the counts.", "The d shell of Ca is wide enough to take in part of the neighbours' states, so its weight at the Fermi level can be too high.", "These states are calculated without spin–orbit coupling, which would split Au 5d."], "caution": "The crystal's structure or ground state is in some doubt; see the notes after the results.", "structure": {"origin_choice": 2, "cell": {"a": 4.385, "c": 10.511}, "sites": [["Ca", "2c", 0.25, 0.25, 0.2539], ["Au", "2a", 0.75, 0.25, 0], ["Au", "2c", 0.25, 0.25, 0.6373], ["Ga", "2b", 0.75, 0.25, 0.5], ["Al", "2c", 0.25, 0.25, 0.8736]], "relaxed_in": "r²SCAN", "starting_structure": "a calculated one from the Open Quantum Materials Database"}, "values": {"filled_shells": {"Au 5d": {"electrons_per_atom": 9.6, "centre_eV": -5.38, "lower_mark_eV": -6.6, "upper_mark_eV": -4.1}, "Ga 4s": {"electrons_per_atom": 1.4, "centre_eV": -6.39, "lower_mark_eV": -9.5, "upper_mark_eV": -1.8}, "Ga 4p": {"electrons_per_atom": 2.5, "centre_eV": -3.26, "lower_mark_eV": -7.6, "upper_mark_eV": -0.4}, "Al 3p": {"electrons_per_atom": 2.6, "centre_eV": -3.21, "lower_mark_eV": -6.7, "upper_mark_eV": -0.4}}, "states_at_the_fermi_level_per_eV_per_atom": 0.38, "mean_states_per_eV_per_atom_in_ranges_from_the_fermi_level": {"−1.5 to 0 eV": 0.4, "−0.3 to 0 eV": 0.42, "0 to 0.3 eV": 0.36, "0 to 1.5 eV": 0.35}, "shares_at_the_fermi_level_percent": {"Al 3p": 28, "Ga 4p": 23, "Ca 3d": 22, "Au 5d": 10, "Ga 4s": 2, "the rest": 15}, "states_at_the_fermi_level_per_eV_per_atom_of_its_element": {"Ca 3d": 0.41, "Au 5d": 0.091, "Ga 4s": 0.047, "Ga 4p": 0.43, "Al 3p": 0.54}}, "ground_state": {"method": "r²SCAN", "program": "our DFT code", "energy_above_hull_meV_per_atom": 14, "magnetic_order": "none"}, "notes_on_the_results": {"notes": ["Within 1.5 eV of the Fermi level the density of states, per eV and atom and averaged over about 0.1 eV, is highest (0.49) at −0.35 eV. Within 1.5 eV of the Fermi level it is lowest (0.29) at +1.30 eV.", "The remaining notes are on the crystal's structure and ground state.", "Another structure of this formula, one from OQMD in space group P4/nmm too but with its atoms arranged differently, lies 13 meV per atom below the crystal."]}, "run_times": {"this_property": ["Our DFT code, r²SCAN single point with density of states, 2 runs (10 atoms, 256 k-points, 1,575-point k-mesh for the density of states): 18 to 19 s each on 16 vCPUs (AMD EPYC).", "Of these, the runs added for the analysis of the shells (methods run: r²SCAN) used 5.1 vCPU-minutes.", "Of these, the runs added for the analysis of the Fermi level (methods run: r²SCAN) used 4.8 vCPU-minutes.", "A calculation may also rest on runs that weren't added for it."]}}